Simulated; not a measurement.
{"formula": "Ca2Pt4InGe3", "space_group": "P-4m2", "property": "plasma frequency and Fermi velocity", "method": {"name": "r²SCAN", "program": "The DFT code and BoltzTraP2 26.3.1", "known_error": "In our tests on 28 metals, its plasma frequencies missed the measured ones by 13% in the median and were mostly too high, most of all in the magnets Fe and FeSn, at 1.7 and 2.6 times the measured."}, "notes": ["BoltzTraP2 interpolated the bands from 680 irreducible k-points. The sums over the Fermi surface are at 300 K, without spin–orbit coupling. The plasma frequency is Drude's, unscreened. All electrons are taken to have one mean free path λ, which isn't calculated. Correlations that make electrons heavier are left out."], "values": {"plasma_frequency_eV": 4.58, "rms_fermi_velocity_1e5_m_per_s": 5.9, "resistivity_times_mean_free_path_1e-16_ohm_m2": 14.2, "lowest_plasma_frequency_eV": 2.96, "highest_plasma_frequency_eV": 5.21, "resistivity_times_mean_free_path_along_best_axis_1e-16_ohm_m2": 10.8, "resistivity_times_mean_free_path_along_worst_axis_1e-16_ohm_m2": 37.7}, "structure": {"cell": {"a": 4.275, "c": 10.655}, "sites": [["Ca", "2g", 0, 0.5, 0.2421], ["Pt", "1a", 0, 0, 0], ["Pt", "1b", 0.5, 0.5, 0], ["Pt", "2g", 0, 0.5, 0.6472], ["In", "1c", 0.5, 0.5, 0.5], ["Ge", "1d", 0, 0, 0.5], ["Ge", "2g", 0, 0.5, 0.874]], "relaxed_in": "r²SCAN", "starting_structure": "a calculated one from the Alexandria database"}, "ground_state": {"method": "r²SCAN", "program": "dft", "energy_above_hull_meV_per_atom": 29, "magnetic_order": "none"}, "notes_on_the_results": {"notes": ["The plasma frequency is 5.21 eV in the ab plane and 2.96 along c, with a root mean square of 4.58. On their own k-mesh, these sums have 0.45 states per eV and atom at the Fermi level.", "The resistivity times λ is 10.8 × 10⁻¹⁶ Ω m² in the ab plane and 37.7 along c, with a harmonic mean of 14.2."]}, "run_times": {"this_property": ["r²SCAN single point with band energies (10 atoms, 256 k-points, bands at 50 k-points): 32 s on 4 vCPUs (AMD EPYC).", "r²SCAN single point with band energies, 6 runs (10 atoms, 256 k-points): from 17 s (bands at 115 k-points) to 34 s (bands at 320 k-points) on 16 vCPUs (AMD EPYC), summing to 2.9 min.", "BoltzTraP2, band interpolation and Boltzmann transport, 4 runs (10 atoms): from 5 s (7 bands, 50 irreducible k-points) to 7 s (8 bands, 680 irreducible k-points) on 4 vCPUs, summing to 25 s.", "Together these used 49 vCPU-minutes."]}}